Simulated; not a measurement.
{"formula": "BiV5O10", "space_group": "C2/m", "property": "magnetic ground state among collinear orders", "method": {"name": "r²SCAN+U (U = 1 eV on V)", "program": "dft", "known_error": "On oxides and halides with a U in our tests, it told rightly whether a magnet has a net moment or is an antiferromagnet in 158 of 184, missed measured ordered moments by 0.3 μB on average, and gave an order to 10 of 11 that really have none. Its competing phases and elements may have used any of our builds. Put on one zero, their energies agreed within 0.13 meV per atom in nine of ten, but about one magnetic run in fifty ended in another state."}, "notes": ["The moments are spins alone, and a site's is that within a sphere whose radius is about 0.4 of its atom's shortest bond.", "A label such as V4 counts that element's sites, in the structure's order.", "The values with spin–orbit coupling rest on a further run, with no atom moved and the spins started along c. All the others leave it out.", "The crystal's structure is within 0.1 Å of space group I4/m.", "In our tests on oxides, the gap in r²SCAN with a U missed measured ones by 0.5 eV on average, and was about as often too wide as too narrow."], "caution": "Some of these results are doubtful; see the notes after them.", "values": {"magnetic_order": "ferromagnetic", "kind_of_order_is_decided_in_this_method": false, "net_moment_μB_per_formula_unit": 7.0, "magnetisation_T": 0.45, "site_moments_μB": {"V4": 1.35, "V5": 0.92, "V6": 0.91, "V1": 1.4, "V3": 0.92, "V2": 1.38, "O1": -0.04, "O9": -0.09, "O10": -0.07, "O6": -0.05, "O3": -0.04, "O5": -0.08}, "with_spin_orbit": {"sizes_of_spin_moments_μB": {"V": {"from": 0.91, "to": 1.39}}, "net_spin_moment_μB_per_formula_unit": 6.99}, "without_it_on_the_same_k_points": {"sizes_of_spin_moments_μB": {"V": {"from": 0.91, "to": 1.4}}, "net_spin_moment_μB_per_formula_unit": 7.0}, "list_of_orders": [{"order": "parallel spins", "energy_meV_per_magnetic_atom": 0}, {"order": "spins opposed in all of the V1–V3 pairs at 2.98 Å, all of the V4–V4 pairs at 2.99 Å and none of the V2–V5 pairs at 3.00 Å", "energy_meV_per_magnetic_atom": 1.1}, {"order": "spins opposed in none of the V1–V3 pairs at 2.98 Å, none of the V4–V4 pairs at 2.99 Å and all of the V2–V5 pairs at 3.00 Å", "energy_meV_per_magnetic_atom": 2.0}]}, "structure": {"cell": {"a": 13.909, "b": 15.087, "c": 9.811, "beta": 134.84}, "sites": [["Bi", "4g", 0, 0.1112, 0], ["Bi", "4g", 0, 0.3184, 0], ["V", "4i", 0.1472, 0, 0.4769], ["V", "4i", 0.3303, 0, 0.1828], ["V", "8j", 0.1413, 0.4029, 0.4687], ["V", "8j", 0.1439, 0.2007, 0.4719], ["V", "8j", 0.1679, 0.0978, 0.8106], ["V", "8j", 0.1699, 0.2971, 0.81], ["O", "4i", 0.0444, 0, 0.7197], ["O", "4i", 0.2938, 0, 0.9534], ["O", "4i", 0.3339, 0, 0.3805], ["O", "4i", 0.3439, 0, 0.6406], ["O", "8j", 0.04, 0.3966, 0.7034], ["O", "8j", 0.0468, 0.2004, 0.7156], ["O", "8j", 0.1521, 0.3029, 0.3445], ["O", "8j", 0.1549, 0.1037, 0.3475], ["O", "8j", 0.1572, 0.1004, 0.6201], ["O", "8j", 0.1638, 0.3004, 0.6233], ["O", "8j", 0.1962, 0.1043, 0.0456], ["O", "8j", 0.1959, 0.3014, 0.0427]], "relaxed_in": "r²SCAN+U (U = 1 eV on V)", "starting_structure": "a calculated one from the Materials Project"}, "ground_state": {"method": "r²SCAN+U", "program": "dft", "energy_above_hull_meV_per_atom": 7}, "notes_on_the_results": {"notes": ["By their coarse meshes of k-points, the list's energies can be several meV off.", "The crystal's relaxation began in space group P-1 with 64 atoms in the primitive cell, and ended within 0.03 Å of the higher symmetry of space group C2/m.", "The magnetic order is undecided, since the lowest states are too close to rank with confidence. One of them has opposed spins and no net moment, and the values are for another.", "This is the lowest state found from 47 collinear starts. The list's distances and energies, per V, are from rougher runs with fewer k-points, on the structure relaxed from parallel spins. With the two compared states relaxed and with the full k-points, the best other state lies 0.5 meV per V higher. The gap depends on the order: in r²SCAN+U and on the same k-points, another state, with opposed spins and no net moment, has a gap that is 0.17 eV wider. The list leaves out further states, from +2.4 up.", "The electrons with a U may settle in several states, and this is the lowest that a search found in this cell.", "The ground state's band edges weren't searched for again with spin–orbit coupling, so its gap with that may be too wide."]}}